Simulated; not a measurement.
{"material": "amorphous Y₀.₉Er₀.₁O₁.₅ on 4H-SiC", "family": "amorphous insulators on GaN and silicon carbide", "design": {"channel": "4H-SiC", "host": "Y", "guest": "Er", "share": 0.1, "nitrogen": 0}, "what": "one cell of amorphous Y₀.₉Er₀.₁O₁.₅", "formula": "Er4Y36O60", "method": "Quenched from the melt with the learned potential PET-MAD, which also gave the vibrations, and relaxed with its cell in r²SCAN (our DFT code). The gap with vibrations is from one snapshot, so its difference from the gap at rest is noisy. A gap is at Γ. It passes over one filled level for every 20 anions, and up to as many empty ones that are spread over fewer than ten atoms. The optical permittivity is from r²SCAN in VASP.", "check_against_measurements": {"summary": "Barriers for holes were compared with 18 photoemission values from three groups, mostly of simple oxides on GaN. A change of insulator within one group's values was 0.63 eV off, against 1.03 eV for predicting no change, but among the metal oxides alone it was hardly better than predicting no change. Barriers for electrons failed the same check (1.6 eV off, no better than no change), and oxynitrides, the interface's own dipole and the other properties are unchecked.", "properties": {"barrier for holes": {"bar": "missed, with an error in a change of 0.63 eV, where 0.5 was allowed and predicting no change gives 1.03", "least_change_taken_as_resolved": "0.65 eV"}}, "failed": {"barrier for electrons": "an error in a change of 1.63 eV, against a bar of 0.50 and 1.60 for predicting no change"}}, "known_limit": "Against 12 measured cases on GaN and SiC, ten of this method's conduction edges were within about 0.8 eV, as often high as low. MgO's was about 3 eV too low, and that of an oxide of Al and Ti 1.5 eV too high. So a change in the barrier for electrons between insulators was no better than predicting none. Where our DFT code holds a lanthanide's 4f shell in the core, it uses pslibrary's PAW files with an added f projector. That projector was set by agreement with VASP, so a repeat in VASP isn't wholly independent.", "caveats": ["The learned potential treated Er as Y. DFT has Er with its 4f shell in the core, so the edges leave out any 4f levels.", "By our own rule, a cell is partly crystallised if its cations' strongest Bragg peak is over half a perfect crystal's. Glassy ones have 0.15 to 0.4 of it, and some lie between.", "The hybrid's gaps of these glasses can miss those of real films by about 2 eV either way. Silica's is 9.9 eV against a measured 8.9 (Afanas'ev and Stesmans, 2000), and MgO's barriers on GaN are 2.3 eV for holes and 0.1 for electrons, against a measured 1.2 and 2.8 (Supardan and colleagues, 2019)."], "quench_ps": 13.8, "partly_crystallised": false, "density_g_cm3": 5.299, "optical_permittivity_zz": 3.788, "gap_ev": {"r2scan": 3.977, "hse06": 4.953, "dielectric_dependent_pbe0": 5.81, "dielectric_dependent_pbe0_with_vibrations": 5.535}, "cations": {"Er": {"anions_around": 5.75, "median_bond_angstrom": 2.259}, "Y": {"anions_around": 6.083, "median_bond_angstrom": 2.292}}, "largest_force_left_ev_angstrom": 0.016, "structure_from_learned_potential": {"lattice_angstrom": [[11.515, 0.0, 0.0], [0.0, 11.515, 0.0], [0.0, 0.0, 11.515]], "sites_fractional": [["O", 0.2464, 0.0859, 0.1931], ["Y", 0.5405, 0.164, 0.9808], ["Y", 0.8714, 0.6562, 0.0296], ["O", 0.2797, 0.541, 0.7922], ["Y", 0.3705, 0.3582, 0.5262], ["O", 0.2247, 0.5132, 0.5385], ["Y", 0.43, 0.71, 0.0945], ["Y", 0.0442, 0.973, 0.9148], ["O", 0.4861, 0.4147, 0.3893], ["Y", 0.3803, 0.6348, 0.6458], ["Y", 0.8755, 0.4388, 0.2439], ["O", 0.9737, 0.2791, 0.3425], ["O", 0.9909, 0.3557, 0.8102], ["O", 0.5172, 0.7678, 0.9422], ["O", 0.355, 0.845, 0.2196], ["Y", 0.2191, 0.8995, 0.6015], ["O", 0.7316, 0.3817, 0.6206], ["O", 0.0787, 0.8266, 0.4716], ["Y", 0.6428, 0.4788, 0.4696], ["O", 0.7664, 0.0529, 0.1768], ["O", 0.2179, 0.8921, 0.9582], ["Y", 0.1478, 0.5618, 0.1492], ["O", 0.826, 0.7914, 0.1599], ["O", 0.021, 0.6086, 0.7446], ["O", 0.5337, 0.9023, 0.4335], ["O", 0.3174, 0.7456, 0.5021], ["O", 0.4936, 0.4785, 0.6184], ["O", 0.3038, 0.7841, 0.7392], ["O", 0.3148, 0.5965, 0.2745], ["Y", 0.9065, 0.7655, 0.7675], ["Y", 0.649, 0.4395, 0.0437], ["Y", 0.2043, 0.2112, 0.0443], ["O", 0.3765, 0.2512, 0.9187], ["O", 0.0192, 0.9766, 0.1153], ["O", 0.3586, 0.008, 0.6903], ["O", 0.5354, 0.2988, 0.1244], ["Y", 0.7281, 0.6947, 0.2966], ["O", 0.1041, 0.7484, 0.2266], ["Y", 0.742, 0.0543, 0.7633], ["Y", 0.419, 0.0197, 0.2703], ["O", 0.0054, 0.7702, 0.9372], ["O", 0.681, 0.2432, 0.869], ["O", 0.2541, 0.2916, 0.3827], ["Y", 0.9469, 0.9555, 0.5414], ["Er", 0.8826, 0.2868, 0.9495], ["O", 0.5371, 0.0469, 0.1277], ["Y", 0.6739, 0.9017, 0.0749], ["Y", 0.8647, 0.4875, 0.7188], ["Y", 0.9545, 0.8602, 0.2799], ["O", 0.2097, 0.2909, 0.6554], ["Y", 0.6396, 0.6521, 0.8341], ["Y", 0.1702, 0.6734, 0.4027], ["O", 0.7439, 0.5597, 0.1505], ["Y", 0.9326, 0.1333, 0.1978], ["O", 0.7689, 0.6502, 0.6858], ["O", 0.265, 0.6345, 0.0126], ["Y", 0.0281, 0.189, 0.7126], ["Y", 0.1924, 0.8963, 0.1383], ["O", 0.803, 0.5415, 0.3841], ["O", 0.6096, 0.0017, 0.9016], ["O", 0.5985, 0.9763, 0.6596], ["O", 0.4786, 0.5258, 0.0952], ["Y", 0.647, 0.1959, 0.244], ["Y", 0.8457, 0.2748, 0.4977], ["O", 0.9072, 0.1076, 0.8574], ["O", 0.0575, 0.89, 0.7294], ["Er", 0.48, 0.0558, 0.5363], ["O", 0.8191, 0.8328, 0.4201], ["Y", 0.309, 0.1726, 0.7579], ["Y", 0.3964, 0.4179, 0.232], ["Y", 0.1797, 0.7216, 0.8644], ["Er", 0.3627, 0.4657, 0.9467], ["Y", 0.4503, 0.7519, 0.3656], ["Y", 0.134, 0.4603, 0.7071], ["O", 0.5797, 0.7747, 0.1994], ["O", 0.8629, 0.1294, 0.6139], ["O", 0.4636, 0.2326, 0.6449], ["O", 0.5164, 0.1459, 0.3713], ["Y", 0.1021, 0.3915, 0.4332], ["O", 0.9913, 0.0331, 0.3551], ["O", 0.023, 0.2309, 0.0643], ["Y", 0.6711, 0.8149, 0.5626], ["O", 0.5405, 0.4787, 0.8732], ["O", 0.2524, 0.3912, 0.0954], ["O", 0.7817, 0.5032, 0.8978], ["O", 0.7873, 0.3078, 0.1185], ["Er", 0.4734, 0.8874, 0.7939], ["O", 0.0634, 0.5274, 0.3223], ["O", 0.1539, 0.1325, 0.8642], ["O", 0.9832, 0.3788, 0.5832], ["O", 0.599, 0.6652, 0.4425], ["Y", 0.1665, 0.1151, 0.3929], ["O", 0.9793, 0.5131, 0.0915], ["O", 0.726, 0.3173, 0.3652], ["Y", 0.5839, 0.3532, 0.7363], ["O", 0.3084, 0.0104, 0.4432], ["O", 0.7639, 0.7721, 0.9132], ["O", 0.8159, 0.8994, 0.6706], ["O", 0.1057, 0.0742, 0.5726], ["O", 0.5391, 0.7388, 0.6945]]}, "structure_after_r2scan": {"lattice_angstrom": [[11.518, 0.022, 0.14], [0.022, 11.483, -0.2], [0.14, -0.2, 11.449]], "sites_fractional": [["O", 0.241, 0.0857, 0.2036], ["Y", 0.5275, 0.1599, 0.978], ["Y", 0.8697, 0.6661, 0.0328], ["O", 0.2847, 0.533, 0.7873], ["Y", 0.4061, 0.3113, 0.4926], ["O", 0.2048, 0.5406, 0.5387], ["Y", 0.4258, 0.7128, 0.0895], ["Y", 0.0478, 0.9672, 0.9205], ["O", 0.5164, 0.4006, 0.3593], ["Y", 0.376, 0.6226, 0.6313], ["Y", 0.8788, 0.4464, 0.2596], ["O", 0.994, 0.2797, 0.3448], ["O", 0.9988, 0.3538, 0.8075], ["O", 0.5059, 0.7545, 0.9312], ["O", 0.3505, 0.8495, 0.2229], ["Y", 0.2149, 0.9001, 0.6065], ["O", 0.7362, 0.3779, 0.6152], ["O", 0.0768, 0.8415, 0.4663], ["Y", 0.6497, 0.4789, 0.4686], ["O", 0.7598, 0.066, 0.1896], ["O", 0.2266, 0.8885, 0.9615], ["Y", 0.1505, 0.5654, 0.147], ["O", 0.8207, 0.8034, 0.1627], ["O", 0.0221, 0.6017, 0.7503], ["O", 0.5208, 0.9114, 0.4151], ["O", 0.3132, 0.7524, 0.498], ["O", 0.4909, 0.4582, 0.5986], ["O", 0.3043, 0.7759, 0.7333], ["O", 0.3112, 0.6004, 0.2729], ["Y", 0.9091, 0.7615, 0.7709], ["Y", 0.6522, 0.4401, 0.0438], ["Y", 0.2103, 0.2105, 0.0491], ["O", 0.3682, 0.2541, 0.9104], ["O", 0.0188, 0.985, 0.1213], ["O", 0.3563, 0.0034, 0.6979], ["O", 0.536, 0.3018, 0.1159], ["Y", 0.7224, 0.7024, 0.2954], ["O", 0.0963, 0.751, 0.2231], ["Y", 0.7324, 0.0456, 0.7753], ["Y", 0.4141, 0.0238, 0.2858], ["O", 0.0071, 0.7705, 0.9429], ["O", 0.655, 0.2202, 0.8518], ["O", 0.2695, 0.3031, 0.3579], ["Y", 0.9375, 0.9574, 0.5439], ["Er", 0.9256, 0.3627, 0.9831], ["O", 0.5324, 0.0598, 0.1421], ["Y", 0.6687, 0.9174, 0.0894], ["Y", 0.8691, 0.4819, 0.7143], ["Y", 0.9494, 0.8727, 0.2801], ["O", 0.2291, 0.2948, 0.6161], ["Y", 0.6359, 0.6452, 0.8325], ["Y", 0.1622, 0.6814, 0.4034], ["O", 0.75, 0.5629, 0.1546], ["Y", 0.9282, 0.1465, 0.1965], ["O", 0.7703, 0.6435, 0.6821], ["O", 0.2655, 0.6312, 0.0086], ["Y", 0.0063, 0.1733, 0.7364], ["Y", 0.1921, 0.8996, 0.1421], ["O", 0.8034, 0.559, 0.389], ["O", 0.5993, 0.9884, 0.9138], ["O", 0.5941, 0.954, 0.6647], ["O", 0.4792, 0.5298, 0.0886], ["Y", 0.6353, 0.2127, 0.2522], ["Y", 0.861, 0.2637, 0.4966], ["O", 0.9034, 0.0714, 0.858], ["O", 0.0657, 0.8762, 0.7367], ["Er", 0.4811, 0.0406, 0.5487], ["O", 0.8151, 0.8361, 0.4214], ["Y", 0.2989, 0.1764, 0.7442], ["Y", 0.3945, 0.4246, 0.2269], ["Y", 0.1809, 0.7165, 0.8606], ["Er", 0.3666, 0.4643, 0.9412], ["Y", 0.4454, 0.7519, 0.3608], ["Y", 0.1401, 0.453, 0.6993], ["O", 0.5762, 0.7767, 0.1935], ["O", 0.8493, 0.1273, 0.6242], ["O", 0.4689, 0.214, 0.6455], ["O", 0.5099, 0.1605, 0.3961], ["Y", 0.1197, 0.4, 0.4304], ["O", 0.9753, 0.048, 0.366], ["O", 0.0338, 0.2456, 0.0729], ["Y", 0.6783, 0.7962, 0.5735], ["O", 0.5469, 0.4714, 0.8688], ["O", 0.2556, 0.3957, 0.0896], ["O", 0.7932, 0.4973, 0.9038], ["O", 0.7956, 0.3184, 0.1176], ["Er", 0.4646, 0.8739, 0.7932], ["O", 0.0614, 0.5277, 0.3176], ["O", 0.1506, 0.1326, 0.8661], ["O", 0.9868, 0.3827, 0.5771], ["O", 0.5907, 0.6645, 0.4408], ["Y", 0.1557, 0.125, 0.4038], ["O", 0.9831, 0.5108, 0.08], ["O", 0.7504, 0.3212, 0.363], ["Y", 0.5842, 0.3414, 0.7278], ["O", 0.3042, 0.0328, 0.4586], ["O", 0.764, 0.7612, 0.9129], ["O", 0.8168, 0.8885, 0.6731], ["O", 0.0951, 0.0757, 0.5871], ["O", 0.5363, 0.723, 0.6922]]}, "run_times": ["r²SCAN and HSE06 on the channel's crystal in our DFT code (8 atoms): 8 s on 16 vCPUs (Intel Xeon).", "melt, quench and vibrations of the glass with PET-MAD, 6 runs (100 atoms): 1,072 to 1,211 s each on 4 vCPUs (Intel Xeon).", "r²SCAN relaxation of the glass in our DFT code, 6 runs (100 atoms): 222 to 445 s each on 16 vCPUs (AMD EPYC, Intel Xeon).", "levels of the glass in our DFT code, once with HSE06 and twice with dielectric-dependent PBE0, 6 runs (100 atoms): 214 to 324 s each on 16 vCPUs (AMD EPYC).", "melt and quench of the insulator on the channel with PET-MAD, 10 runs (275 atoms): 852 to 2,474 s each on 16 vCPUs (AMD EPYC, Intel Xeon).", "r²SCAN relaxation of the stack in our DFT code, 10 runs (371 atoms): 258 to 572 s each on 16 vCPUs (AMD EPYC, Intel Xeon)."]}